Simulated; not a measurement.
{"formula": "USb2O6", "space_group": "C2/m", "property": "one free layer's structure and bands, and the energy to peel it off the crystal", "method": {"name": "r²SCAN+rVV10, with HSE06 for the gap that is marked so", "program": "dft", "known_error": "In our tests its exfoliation energies lay within the wide scatter of measurements for three crystals and 35% under the one measurement for a fourth, the gaps of 11 monolayers were on average a fifth narrower than tunnelling spectra give on a substrate (which itself narrows them), and the ionisation energies of three dichalcogenides were within 0.15 eV of the usual values on a substrate, so that with the narrow gaps their affinities came out 0.4 to 0.6 eV too large, while wide-gap BN's ionisation energy was 1.5 eV too small. Those tests were all without HSE06."}, "notes": ["The layer's other figures leave out spin–orbit coupling.", "The shortest contact between the crystal's layers is O–O.", "The layer was relaxed with about 14 Å of vacuum between its images, keeping its symmetry, and wasn't tested for distortions or unstable vibrations. Its cell is converged to about 0.3% by its stress, with any steps made between relaxations in fixed cells.", "The space group and the ground state are the bulk crystal's, as are the sizes of the errors in the later notes, though their warnings about the method hold for the layer too.", "The remaining notes are on the crystal's structure and ground state.", "Where empty 5f levels set the gap, that in r²SCAN+rVV10 can be far narrower than a hybrid functional's, and we haven't tested it against measurement.", "With spin–orbit coupling a gap in r²SCAN+rVV10 is usually too narrow, so it needn't be nearer the real one than the gap without."], "caution": "Some of these results are doubtful; see the notes after them.", "structure": {"free_layer": {"layer_group_in_its_standard_setting": "c2/m11", "cell": {"a": 4.004, "b": 6.92, "gamma": 106.82}, "columns": ["element", "x", "y", "height_Å"], "atoms": [["U", 0.0, 0.0, 0.0], ["Sb", 0.2798, 0.5596, -1.306], ["Sb", 0.7202, 0.4404, 1.306], ["O", 0.062, 0.1239, -1.595], ["O", 0.4192, 0.8385, -0.687], ["O", 0.7894, 0.5788, -0.535], ["O", 0.2106, 0.4212, 0.535], ["O", 0.5808, 0.1615, 0.687], ["O", 0.938, 0.8761, 1.595]], "relaxed_in": "r²SCAN+rVV10"}, "bulk_crystal": {"cell": {"a": 13.542, "b": 3.975, "c": 5.054, "beta": 103.96}, "sites": [["U", "2a", 0, 0, 0], ["Sb", "4i", 0.3085, 0, 0.2646], ["O", "4i", 0.0837, 0, 0.3402], ["O", "4i", 0.1962, 0, 0.9039], ["O", "4i", 0.4321, 0, 0.1277]], "relaxed_in": "r²SCAN+rVV10", "starting_structure": "a measured one from the Crystallography Open Database"}}, "values": {"exfoliation_energy_meV_per_Å2": 35.7, "exfoliation_energy_meV_per_atom": 107, "layer_band_gap_eV": 2.48, "layer_gap_is_direct": true, "layer_valence_top_at": "Γ", "layer_conduction_bottom_at": "Γ", "layer_band_gap_hse06_eV": 3.79, "layer_band_gap_with_spin_orbit_eV": 2.24, "layer_ionisation_energy_eV": 6.64, "layer_electron_affinity_eV": 4.16, "layer_magnetic_order": "none", "layer_thickness_between_outermost_nuclei_Å": 3.19, "layer_strain_when_freed_percent": {"least": -2.2, "greatest": 0.7}, "layer_spacing_in_the_crystal_Å": 4.9, "shortest_contact_between_layers_Å": 2.89}, "ground_state": {"method": "r²SCAN+rVV10", "program": "dft", "energy_above_hull_meV_per_atom": 7, "magnetic_order": "none"}, "notes_on_the_results": {"notes": ["Where the edges lie is less sure than the gap, since other valleys may come close.", "In HSE06, by the DFT code, at the same positions and without spin–orbit coupling, the layer's gap is 3.79 eV, direct or nearly so. Spin–orbit coupling, which is left out, may narrow this gap, as it does those of UO₃'s forms by 0.4 to 1.0 eV (Wei et al., 2025). Without it, HSE06's gaps for four of those are 0.3 to 1.3 eV wider than the measured ones. A uranyl group also absorbs light from about 2.5 eV (Skrodzki et al., 2018, Sci. Rep. 8, 11629), by an excitation within the group, which a band gap leaves out. The crystal's gap in HSE06 is 2.60 eV.", "In the DFT code's r²SCAN+rVV10, the layer's gap is 2.24 eV with spin–orbit coupling and 2.48 eV without."]}, "run_times": {"this_property": ["r²SCAN+rVV10 single point, 10 runs (9 atoms): from 15 s (6×6×6 k-mesh) to 64 s (36 k-points, cell with vacuum) on 4 vCPUs, summing to 5.4 min.", "r²SCAN+rVV10 relaxation in a fixed cell, 3 runs (9 atoms, 36 k-points, cell with vacuum): from 51 s (4 steps) to 2.6 min (8 steps) on 4 vCPUs, summing to 5.2 min.", "r²SCAN+rVV10 relaxation in a fixed cell (9 atoms, 36 k-points, cell with vacuum, 6 steps): 24 s on 16 vCPUs (AMD EPYC).", "r²SCAN+rVV10 relaxation in a fixed cell (9 atoms, 36 k-points, cell with vacuum, 7 steps): 9 s on one H100 GPU.", "r²SCAN+rVV10 single point with band energies, 2 runs (9 atoms, bands at 40 k-points, cell with vacuum): 14 s (36 k-points) and 22 s (24 k-points) on 16 vCPUs (AMD EPYC).", "r²SCAN+rVV10 single point with band energies, 2 runs (9 atoms, bands at 5 k-points, cell with vacuum): 30 s (36 k-points) and 32 s (24 k-points) on 4 vCPUs (AMD EPYC).", "HSE06 single point with band energies, 2 runs (9 atoms, bands at 2 k-points): 87 s (120 k-points) and 2.4 min (24 k-points, cell with vacuum) on 16 vCPUs (AMD EPYC).", "r²SCAN+rVV10+SOC single point with band energies, 2 runs (9 atoms, 15 k-points, cell with vacuum): 28 s (bands at 10 k-points) and 86 s (with a search for the band edges over many further k-points) on 16 vCPUs (AMD EPYC).", "Together these used 2.6 vCPU-hours and 9 s of an H100."]}}